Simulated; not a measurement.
{"formula": "LaIrPdGe2", "space_group": "P4/nmm", "property": "relaxed structure and formation energy", "method": {"name": "r²SCAN", "program": "dft", "known_error": "On alloys and other crystals with few anions or none in our tests, it missed measured formation enthalpies by 0.05 eV per atom and volumes by 1.5% on average. Its competing phases and elements may have used any of our builds. Put on one zero, their energies agreed within 0.13 meV per atom in nine of ten, but about one magnetic run in fifty ended in another state."}, "notes": ["A learned potential took the relaxation's first steps, and DFT finished it. No distortion of lower symmetry was looked for, except any that an order of spins or orbitals brings, so the crystal may be unstable against one.", "The values with spin–orbit coupling rest on a further run, with no atom moved. All the others leave it out.", "The hull is built from a list of measured and predicted phases of these elements, in the same method. Most of those were relaxed by a learned potential and then loosely by DFT, which in a few left the potential's cell as it was.", "In our tests the cohesive energies of 22 transition metals missed by 0.4 eV per atom on average, and a compound carries its elements' errors in proportion.", "The states at the Fermi level are averaged over about 0.1 eV.", "A label such as Ge1 counts that element's sites, in the structure's order.", "The formation energy is relative to double hcp La, fcc Ir, fcc Pd (ferromagnetic in r²SCAN, unlike the real metal; the moments lower that metal by about 10 meV per Pd atom) and diamond Ge.", "Our list of phases has no other structure of this formula, so none was compared."], "structure": {"origin_choice": 2, "cell": {"a": 4.405, "c": 9.892}, "sites": [["La", "2c", 0.25, 0.25, 0.2574], ["Ir", "2c", 0.25, 0.25, 0.6223], ["Pd", "2a", 0.75, 0.25, 0], ["Ge", "2b", 0.75, 0.25, 0.5], ["Ge", "2c", 0.25, 0.25, 0.8681]], "relaxed_in": "r²SCAN", "before_relaxation": {"source": "a calculated one from the Open Quantum Materials Database", "space_group": "P4/nmm", "origin_choice": 2, "cell": {"a": 4.421, "c": 9.978}, "sites": [["La", "2c", 0.25, 0.25, 0.2574], ["Ir", "2c", 0.25, 0.25, 0.6229], ["Pd", "2a", 0.75, 0.25, 0], ["Ge", "2b", 0.75, 0.25, 0.5], ["Ge", "2c", 0.25, 0.25, 0.8684]]}}, "values": {"formation_energy_eV_per_atom": -0.89, "energy_above_hull_meV_per_atom": 0, "cohesive_energy_eV_per_atom": 5.47, "band_gap_eV": 0.0, "states_at_fermi_level_per_eV_per_atom": 0.53, "unenhanced_sommerfeld_coefficient_mJ_per_K2_per_mol_of_atoms": 1.25, "density_g_per_cm3": 10.08, "volume_Å3_per_atom": 19.19, "magnetic_order": "none", "formation_energy_with_spin_orbit_eV_per_atom": -0.886, "band_gap_with_spin_orbit_eV": 0.0, "states_at_fermi_level_with_spin_orbit_per_eV_per_atom": 0.54, "dimensions_of_bonding": 3, "is_polar": false, "nearest_neighbours_Å": {"Ir–Ge": 2.43, "Pd–Ge": 2.56, "La–Ge": 3.26}, "neighbours": {"La": "8 Ge (4 at 3.26 and 4 at 3.35 Å), 4 Ir at 3.33 Å and 4 Pd at 3.37 Å [1 more Ge at 3.85 Å]", "Ir": "5 Ge (1 at 2.43 and 4 at 2.51 Å) and 4 La at 3.33 Å", "Pd": "4 Ge at 2.56 Å, 4 Pd at 3.11 Å and 4 La at 3.37 Å", "Ge1": "4 Ir at 2.51 Å, 4 Ge at 3.11 Å and 4 La at 3.26 Å", "Ge2": "1 Ir at 2.43 Å, 4 Pd at 2.56 Å and 4 La at 3.35 Å [1 more La at 3.85 Å]"}, "shortest_distances_of_other_pairs_Å": {"Ir–Ir": 3.94}, "lowest_mixture_of_other_formulas": [{"formula": "La2IrPd3Ge4", "space_group": "P4mm", "share_of_atoms": 0.667, "formation_energy_eV_per_atom": -0.883, "structure_is_from": "the Materials Project"}, {"formula": "LaIr2Ge2", "space_group": "P4/nmm", "share_of_atoms": 0.333, "formation_energy_eV_per_atom": -0.869, "structure_is_from": "the Materials Project"}], "energy_above_that_mixture_meV_per_atom": -11}, "notes_on_the_results": {"notes": ["The relaxed crystal is itself among the listed phases, one from OQMD.", "No lower state came from starting with parallel or opposed spins."]}, "run_times": {"relaxation_and_ground_state": ["The learned potential PET-MAD, first guess at the structure, which DFT may not use (10 atoms): 10 s on 4 vCPUs (AMD EPYC).", "r²SCAN single point, 8 runs (10 atoms): from 10 s (196 k-points, light settings) to 22 s (192 k-points, spin-polarised, light settings) on 4 vCPUs (AMD EPYC), summing to 2.2 min.", "r²SCAN single point, 4 runs (20 atoms, spin-polarised, light settings): from 15 s (98 k-points) to 22 s (96 k-points) on 16 vCPUs (AMD EPYC), summing to 68 s.", "r²SCAN relaxation (10 atoms, 196 k-points, 5 steps): 24 s on 4 vCPUs (AMD EPYC).", "r²SCAN relaxation (10 atoms, 486 k-points, 5 steps): 16 s on 16 vCPUs (AMD EPYC).", "r²SCAN single point with band energies (10 atoms, 256 k-points, bands at 126 k-points): 12 s on 16 vCPUs (AMD EPYC).", "r²SCAN single point with density of states (10 atoms, 147 k-points, 1,176-point k-mesh for the density of states): 9 s on 16 vCPUs (AMD EPYC).", "r²SCAN+SOC single point with density of states (10 atoms, 147 k-points, 1,176-point k-mesh for the density of states): 26 s on 16 vCPUs (AMD EPYC).", "Together these used 46 vCPU-minutes."]}}